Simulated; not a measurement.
{"step": "Ga–H → bare Ga + H on a nearby anion", "site": "a dangling bond on Ga, backed by two As and one O", "place": "0.5 Å into the In₀.₅Ga₀.₅As from interface 1, the upper cation-terminated (001) face of In₀.₅Ga₀.₅As under Al₂O₃", "stack": "Al₂O₃ on cation-terminated In₀.₅Ga₀.₅As(001)", "series": ["the step X–H → bare X + H on a nearby anion (X is the site's own atom), at the dangling bonds in a stack of Al₂O₃ on cation-terminated In₀.₅Ga₀.₅As(001)"], "model": "The clean cell has 262 atoms and is 11.8 × 11.7 Å in the plane. It repeats 19 Å of In₀.₅Ga₀.₅As and 13 Å of amorphous Al₂O₃, with no vacuum. The cell is a periodic stack of 19 Å of In₀.₅Ga₀.₅As(001), at its own r²SCAN lattice in the plane, and 13 Å of amorphous Al₂O₃, of about 3.2 g/cm³. The alloy is ordered, with In and Ga in alternate planes that are normal to the interface. The channel's two faces have 19 In–O, 14 Ga–O and 2 Ga–H bonds. The film has just enough oxygen to close every shell. The learned potentials NEP89 and PET-MAD melted the film and cooled it over about 140 ps, with restraints that kept the faces' chosen bonds, the layers and a small dipole, and kept it from crystallising. It was chosen from several such quenches for a clean gap and a weak field in the channel, in r²SCAN. r²SCAN made and undid 12 defects in it, to let it settle, and relaxed its atoms and its period. A real interface has many local structures, and this is only one model. The disorder of so small a cell leaves a built-in field of about 0.5 V/nm in the film, in HSE06, which shifts its levels with depth.", "method": "Plane-wave PAW DFT in our DFT code, with waves that fade out about a cutoff of 510 eV and end at 561, the one k-point (¼, ¼, ¼) and 0.01 eV of Gaussian smearing. A model of springs sketched routes for this step, with its possible partners and the sides from which they meet. A learned potential followed those, and proposed 4 routes. The meta-GGA r²SCAN took a single point at each one's top, and relaxed the ends of the lowest 2, with all atoms free in a fixed lattice. It ran a climbing-image nudged elastic band of five inner images on 1 of them. The screened hybrid HSE06 then relaxed that route's ends and band again. The values in the double range-separated hybrid HISS are single points on HSE06's structures. The values in the GGA RPBE are single points on r²SCAN's structures. The periodic images of each stage's fitted dipole are removed by this study's own model of layered dielectrics. Every functional's start, top and end were solved with a search for lower electronic states. This is one step at one site of one model, and another mechanism can be lower. The energies have no vibrations, tunnelling or temperature.", "known_errors": "Against 10 measured activation energies of H₂'s reaction with dangling bonds and of the H's loss, with zero-point terms, HSE06 was 0.35 eV off on average (16% of their size). That missed our marks, but beat predicting no change between like cases. The others' mean misses were: HISS 0.36 eV (17%), r²SCAN 0.39 eV (18%). At the Si and Ge of a channel, its barriers counted from H₂ in the gas were on average 0.33 eV too low (21%), and its energies to free an H atom 0.48 eV too high (18%). Some of the measured barriers count from H₂ dissolved in the oxide, which could move that first error by 0.1 eV (6%) either way. Those are all in Si, SiGe, SiC or SiO₂, and no other material's, passivant's or step's energy was checked. In 162 cases drawn at random, a wider search from another seed found a top over 0.1 eV lower in r²SCAN for 11, by up to 1.05 eV (65% of its barrier). In 124 cases, VASP's r²SCAN barrier on the same structures differed by 0.01 eV on average (0.9%).", "conventions": "The reaction energy is the end's less the start's. Each is this route's own local minimum, with the reactants or the products side by side, and their lowest form can lie well under it. Atoms keep their numbers in the clean stack, but for added ones and the site's own H, which follow those, and z runs across the layers. Each near atom is given in one periodic image, so a bond may cross the cell's edge. An IAO charge is an atom's charge in our DFT code's intrinsic atomic orbitals.", "bonds_in_HSE06": {"broken": ["Ga102–H263", "Al130–O182"], "formed": ["O182–H263"]}, "barrier_eV": {"HSE06": 1.24, "HISS": 1.39, "r²SCAN": 1.22, "RPBE": 1.14}, "reverse_barrier_eV": {"HSE06": 0.36, "HISS": 0.43, "r²SCAN": 0.25, "RPBE": 0.26}, "reaction_energy_eV": {"HSE06": 0.87, "HISS": 0.95, "r²SCAN": 0.98, "RPBE": 0.88}, "agreement_of_the_functionals": {"spread_of_the_barrier": "0.25 eV, or 20% of HSE06's barrier", "all_give_the_reaction_energy_one_sign": true}, "paths": {"HSE06": {"distance_along_it_angstrom": [0.0, 0.41, 0.76, 1.21, 1.61, 1.99, 2.39], "uncorrected_energy_eV": [0.0, 0.05, 0.23, 0.75, 1.25, 0.96, 0.91], "lengths_angstrom": {"Ga102–H263": [1.56, 1.55, 1.55, 1.6, 1.8, 2.13, 2.3], "Al130–O182": [1.99, 2.01, 2.16, 2.46, 2.61, 2.72, 2.78], "O182–H263": [2.76, 2.52, 2.27, 1.82, 1.32, 1.01, 0.99]}}, "r²SCAN": {"distance_along_it_angstrom": [0.0, 0.4, 0.83, 1.18, 1.62, 1.95, 2.29], "uncorrected_energy_eV": [0.0, 0.05, 0.29, 0.7, 1.24, 1.05, 1.01], "lengths_angstrom": {"Ga102–H263": [1.55, 1.55, 1.55, 1.58, 1.81, 2.09, 2.26], "Al130–O182": [1.99, 2.0, 2.16, 2.38, 2.57, 2.69, 2.74], "O182–H263": [2.76, 2.53, 2.2, 1.86, 1.3, 1.03, 1.0]}}}, "hydrogen's_vibrations_in_r²SCAN": {"moving_atoms_with_all_others_held": ["H263"], "harmonic_modes_per_cm": {"start": [533, 615, 1938], "top": ["1030i", 907, 1212], "end": [621, 1118, 2891]}, "zero_point_energy_to_add_eV": {"barrier": {"H": -0.06, "D": -0.042}, "reverse_barrier": {"H": -0.156, "D": -0.11}, "reaction_energy": {"H": 0.096, "D": 0.068}}}, "rates": {"about": "Estimates as (kT/h) exp(−barrier/kT), with any zero-point term above, and with no entropy or tunnelling. They are for atoms that already lie as at that end, so the supply of a reactant isn't in them. A barrier under 0.15 eV has none, nor has a path with no top between its ends, or an end that is held or that lies over a dip. The isotope ratio is from the harmonic partition functions of the modes above. An error of 0.1 eV is a factor of 18 at 125 °C, and of 6 at 400 °C.", "forward at 125 °C": {"log10_per_second": {"HSE06": -2.0, "HISS": -3.9, "r²SCAN": -1.8, "RPBE": -0.8}, "spread_in_decades": 3.1, "rate_over_that_with_D_for_every_moving_H": 2.0}, "forward at 400 °C": {"log10_per_second": {"HSE06": 4.3, "HISS": 3.2, "r²SCAN": 4.5, "RPBE": 5.1}, "spread_in_decades": 1.9, "rate_over_that_with_D_for_every_moving_H": 1.7}, "reverse at 125 °C": {"log10_per_second": {"HSE06": 10.3, "HISS": 9.5}, "spread_in_decades": 0.8, "rate_over_that_with_D_for_every_moving_H": 4.0}, "reverse at 400 °C": {"log10_per_second": {"HSE06": 11.6, "HISS": 11.1}, "spread_in_decades": 0.5, "rate_over_that_with_D_for_every_moving_H": 2.4}}, "electrons_in_HSE06": {"gap of In₀.₅Ga₀.₅As, eV": 0.52, "start": {"iao_charges": {"H263": -0.12, "Ga102": 0.43, "O182": -0.89}}, "top": {"iao_charges": {"H263": 0.17, "Ga102": 0.21, "O182": -0.83}, "localised orbitals over the valence edge of In₀.₅Ga₀.₅As": [{"eV": -0.25, "spin": "both", "filling": 1.0, "largest_shares": {"H263": 0.14, "Ga102": 0.12, "O182": 0.1, "As93": 0.09}}]}, "end": {"iao_charges": {"H263": 0.35, "Ga102": 0.1, "O182": -0.77}, "localised orbitals over the valence edge of In₀.₅Ga₀.₅As": [{"eV": 0.12, "spin": "both", "filling": 1.0, "largest_shares": {"Ga102": 0.26, "As93": 0.12, "H263": 0.1, "As94": 0.1}}]}}, "ends_in_HSE06": {"start": [{"atom": "H263", "bonds_angstrom": {"Ga102": 1.555}}, {"atom": "Ga102", "bonds_angstrom": {"H263": 1.555, "O108": 1.911, "As94": 2.46, "As93": 2.585}, "bond_angles_degrees": [103.1, 105.7, 106.0, 110.2, 112.8, 119.2]}, {"atom": "O182", "bonds_angstrom": {"Al147": 1.793, "Al241": 1.868, "Al130": 1.994}, "bond_angles_degrees": [93.4, 118.6, 144.6]}], "end": [{"atom": "H263", "bonds_angstrom": {"O182": 0.99}}, {"atom": "Ga102", "bonds_angstrom": {"O108": 2.101, "As94": 2.609, "As93": 2.752}, "bond_angles_degrees": [94.5, 97.2, 113.8]}, {"atom": "O182", "bonds_angstrom": {"H263": 0.99, "Al147": 1.814, "Al241": 1.978}, "bond_angles_degrees": [98.5, 104.1, 127.1]}]}, "near_atoms_in_HSE06_angstrom": {"start": {"H263": [0.63, 0.33, -0.99], "O182": [-0.41, -0.29, 1.49], "Ga102": [-0.14, -0.56, -2.01], "Al241": [-0.97, -1.9, 0.74], "Al147": [1.32, -0.1, 1.94], "O108": [-1.15, -1.89, -1.08], "O231": [2.49, -0.88, 0.81], "O167": [-2.7, -1.17, 0.89], "O256": [0.6, -2.9, 1.1], "Al130": [-2.26, 0.3, 1.9], "O155": [1.98, 1.53, 2.22], "O229": [-2.04, 2.05, 2.34], "O111": [3.58, 1.25, -0.25], "As93": [-1.37, 1.17, -3.49], "Al188": [2.45, -2.54, 1.61], "O203": [2.03, -1.06, 3.25], "O149": [-1.63, -3.19, 1.91], "As94": [1.36, -1.79, -3.52], "O139": [-2.44, -0.69, 3.34], "O164": [-0.12, -2.23, 3.94], "O131": [-0.03, 1.79, 4.23], "Al138": [-2.99, -2.29, 2.6], "Al233": [0.01, -3.64, 2.79]}, "top, those over 0.1 Å from the start": {"H263": [0.0, 0.0, 0.0], "O182": [-0.2, -0.32, 1.26], "Ga102": [-0.13, -0.47, -1.73], "Al147": [1.44, -0.13, 1.94], "O108": [-1.23, -2.02, -1.06], "Al130": [-2.61, 0.38, 1.97], "As94": [1.31, -1.7, -3.44]}, "end, those over 0.1 Å from the start": {"H263": [-0.16, 0.19, 0.52], "O182": [-0.17, -0.31, 1.37], "Ga102": [-0.06, -0.39, -1.7], "Al147": [1.52, -0.12, 2.01], "O108": [-1.24, -2.0, -1.03], "O231": [2.57, -0.93, 0.86], "O167": [-2.7, -1.05, 0.98], "Al130": [-2.76, 0.41, 2.07], "Al188": [2.48, -2.63, 1.56], "O203": [2.08, -1.05, 3.34], "As94": [1.3, -1.71, -3.49]}}, "run_times": ["r²SCAN relaxation in our DFT code (262 atoms): 176 s on 16 vCPUs (AMD EPYC).", "r²SCAN single point with a search for lower states in our DFT code, 4 runs (262 atoms): 114 to 206 s each on 32 vCPUs (AMD EPYC, Intel Xeon).", "sketches of the reaction's routes from a model of springs: 5 s on 2 vCPUs (AMD EPYC).", "searches for saddles and their ends with a learned potential, and not DFT (262 atoms): 8 s on one shared H100.", "r²SCAN single point in our DFT code, 4 runs (262 atoms): 59 to 132 s each on 16 vCPUs (AMD EPYC, Intel Xeon).", "r²SCAN relaxation of a reaction's end in our DFT code, 4 runs (262 atoms): 137 to 734 s each on 16 vCPUs (AMD EPYC, Intel Xeon).", "r²SCAN elastic band in our DFT code (262 atoms): 550 s on 32 vCPUs (AMD EPYC).", "HSE06 relaxation in our DFT code (262 atoms): 330 s on 32 vCPUs (AMD EPYC).", "HSE06 single point with a search for lower states in our DFT code (262 atoms): 55 s on one H200.", "HSE06 relaxation of a reaction's end in our DFT code, 2 runs (262 atoms): 236 to 586 s each on 32 vCPUs (AMD EPYC, Intel Xeon).", "HSE06 elastic band in our DFT code (262 atoms): 117 s on one H100.", "HSE06 single point with a search for lower states in our DFT code, 3 runs (262 atoms): 55 to 56 s each on one H100.", "HISS single point with a search for lower states in our DFT code, 4 runs (262 atoms): 69 to 74 s each on one H100.", "RPBE single point with a search for lower states in our DFT code, 4 runs (262 atoms): 92 to 174 s each on 32 vCPUs (AMD EPYC, Intel Xeon).", "r²SCAN displacements of hydrogen in our DFT code, 3 runs (262 atoms): 272 to 551 s each on 16 vCPUs (AMD EPYC, AMD EPYC 9755)."]}